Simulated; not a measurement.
{"formula": "WMo2Te4Se2", "space_group": "P3m1", "property": "orbital make-up of the electronic states", "method": {"name": "r²SCAN+rVV10, with Löwdin's projections of the states", "program": "our DFT code", "known_error": "In our tests on 61 crystals, our DFT code and VASP agreed within 0.05 eV on a centre and 1 point on a share nine times in ten, but another choice of orbitals often changes a share by 10 to 60% of itself, and typically moves a centre by 0.1 eV, or by 0.3 for an early metal's d and 0.7 for a metal's p."}, "notes": ["Our DFT code projects the states on free atoms' orbitals, made orthogonal by Löwdin's method, and our own script averages over energy, so counts and shares are approximate.", "A shell's centre is the mean energy of the middle 80% of its filled states, over all its element's atoms, and its marks are the means around their 10% and 90% points. Its count includes its share of the bonds, so a formally empty shell has one too.", "Energies are from the valence-band top, and states are counted down to −17 eV. A shell may have gaps between its marks, so its centre is a mean and needn't be a level. Weight in a distant band can pull a mark far out, and the centre too.", "The shares of the highest filled and the lowest empty state are means over any states that are degenerate with them. Those within 0.3 eV can differ, since a flatter band nearby can outweigh that state.", "The rest of the states lies in shells that aren't named, such as most elements' outer s, or in no orbital, as between the atoms. Most metals' empty p shells aren't projected on, so their neighbours' counts and shares take in part of that weight.", "These states are calculated without spin–orbit coupling, which would split Se 4p, Te 5p and W 5d, and could mix or swap the make-up of the band edges.", "The remaining notes are on the crystal's structure and ground state.", "With spin–orbit coupling a gap in r²SCAN+rVV10 is usually too narrow, so it needn't be nearer the real one than the gap without."], "caution": "The crystal's structure or ground state is in some doubt; see the notes after the results.", "values": {"filled_shells": {"W 5d": {"electrons_per_atom": 5.2, "centre_eV": -2.43, "lower_mark_eV": -6.7, "upper_mark_eV": -0.5}, "Mo 4d": {"electrons_per_atom": 5.3, "centre_eV": -2.81, "lower_mark_eV": -6.8, "upper_mark_eV": -0.8}, "Te 5s": {"electrons_per_atom": 1.8, "centre_eV": -11.39, "lower_mark_eV": -12.8, "upper_mark_eV": -6.5}, "Te 5p": {"electrons_per_atom": 4.1, "centre_eV": -3.23, "lower_mark_eV": -5.6, "upper_mark_eV": -0.9}, "Se 4p": {"electrons_per_atom": 4.2, "centre_eV": -3.81, "lower_mark_eV": -5.8, "upper_mark_eV": -1.8}}, "shares_within_0.3_eV_of_the_valence_band_top_percent": {"W 5d": 44, "Mo 4d": 29, "Te 5p": 20, "Se 4p": 1, "the rest": 5}, "shares_within_0.3_eV_of_the_conduction_band_bottom_percent": {"Mo 4d": 84, "Se 4p": 10, "the rest": 6}, "shares_of_the_highest_filled_state_percent": {"W 5d": 71, "Te 5p": 16, "Mo 4d": 10, "the rest": 4}, "shares_of_the_lowest_empty_state_percent": {"Mo 4d": 84, "Se 4p": 9, "the rest": 7}}, "structure": {"cell": {"a": 3.457, "c": 21.421}, "sites": [["W", "1a", 0, 0, 0], ["Mo", "1a", 0, 0, 0.348], ["Mo", "1b", "1/3", "2/3", 0.6647], ["Te", "1a", 0, 0, 0.5794], ["Te", "1a", 0, 0, 0.7499], ["Te", "1b", "1/3", "2/3", 0.0855], ["Te", "1b", "1/3", "2/3", 0.9144], ["Se", "1b", "1/3", "2/3", 0.2728], ["Se", "1b", "1/3", "2/3", 0.4232]], "relaxed_in": "r²SCAN+rVV10", "starting_structure": "a calculated one from the Alexandria database"}, "ground_state": {"method": "r²SCAN+rVV10", "program": "our DFT code", "energy_above_hull_meV_per_atom": 65, "magnetic_order": "none"}, "notes_on_the_results": {"notes": ["The remaining notes are on the crystal's structure and ground state.", "Another structure of this formula, one from the Materials Project in space group P3m1 too but with its atoms arranged differently, lies 24 meV per atom below the crystal.", "In r²SCAN+rVV10, a gap as narrow as this crystal's is often half the real one, or less."]}, "run_times": {"this_property": ["Our DFT code, r²SCAN+rVV10 single point with density of states (9 atoms, 300 k-points, 1,083-point k-mesh for the density of states): 29 s on 16 vCPUs (AMD EPYC)."]}}